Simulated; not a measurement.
{"formula": "PtS2", "space_group": "P6_3mc", "property": "Bader charges", "method": {"name": "r²SCAN+rVV10, with Bader's analysis of the density", "program": "our DFT code", "known_error": "In our tests on over 100 crystals, our DFT code's and VASP's mean charges of an element differed by 0.01 e in the median, and by about 0.3 e at most, in perchlorates, where our DFT code's match a calculation with all the electrons."}, "notes": ["A Bader charge is not an oxidation state: in a salt it's usually smaller, and in an alloy it also counts how the atoms share the space.", "Our own script averages the atoms' charges, and gives any maximum of the density on a bond between two like atoms of a non-metal or metalloid to those atoms.", "The values leave out spin–orbit coupling."], "caution": "The crystal's structure or ground state is in some doubt; see the notes after the results.", "structure": {"cell": {"a": 3.538, "c": 10.69}, "sites": [["Pt", "2b", "1/3", "2/3", 0], ["S", "2a", 0, 0, 0.1159], ["S", "2b", "1/3", "2/3", 0.3845]], "relaxed_in": "r²SCAN+rVV10", "starting_structure": "a calculated one from the Open Quantum Materials Database"}, "values": {"mean_charges_e": {"Pt": 0.53, "S": -0.27}, "mean_basin_volumes_Å3": {"Pt": 15.8, "S": 21.0}}, "ground_state": {"method": "r²SCAN+rVV10", "program": "our DFT code", "energy_above_hull_meV_per_atom": 0, "magnetic_order": "none"}, "notes_on_the_results": {"notes": ["The remaining notes are on the crystal's structure and ground state.", "At its size, the gap in r²SCAN+rVV10 is typically 20 to 40% too narrow, by our tests, and can be under half the real one."]}, "run_times": {"this_property": ["Our DFT code, r²SCAN+rVV10 single point with Bader charges (6 atoms, 484 k-points): 16 s on 4 vCPUs (AMD EPYC)."]}}